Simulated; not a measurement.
{"formula": "UCoGa5", "space_group": "P4/mmm", "property": "electric field gradients and quadrupole couplings", "method": {"name": "r²SCAN", "program": "dft", "known_error": "In our tests on 74 crystals, none a known magnet or with a U, 83 quadrupole couplings lay typically 10% from the measured ones, but small ones can be far off, and in four salts with nearly degenerate d orbitals Fe's Mössbauer splittings were mostly 1.6 to 3 times too large."}, "notes": ["The gradients are for atoms at rest. Vzz is the tensor's principal value of largest size. A coupling is the size of eQVzz/h, for the isotope's tabulated quadrupole moment Q (Stone, IAEA, INDC(NDS)-0833, 2021). A site's number counts its element's sites in the structure's order.", "Spin–orbit coupling is left out, which can move the gradients at and beside U. In our tests it moved some heavy elements' by next to nothing, and Bi's in Bi₂Se₃ by over half.", "The gradients are those of the magnetic state, whose order, uneven filling of the orbitals or slight distortion can give a site a gradient or an asymmetry that the structure's symmetry forbids. Where it makes a site's atoms differ, the largest is given. An NQR line leaves out the hyperfine field of that order, which would split it.", "The remaining notes are on the crystal's structure and ground state.", "A partly filled 5f shell has several states in r²SCAN, and a calculation can end in one that is up to 0.1 eV per atom above the lowest, with another gap and another ranking of the magnetic orders. In our tests, r²SCAN's volumes for metals with moments on uranium ran from 4% too small to 7% too large.", "DFT can miss strong correlation in the 5f bands of uranium, so the real states at the Fermi level may be quite different.", "r²SCAN can give a metal moments that are too large, or that the real one lacks, and can choose the wrong order."], "caution": "Some of these results are doubtful; see the notes after them.", "values": {"sites": {"U": {"Vzz_1e21_V_per_m2": null}, "Co": {"Vzz_1e21_V_per_m2": -1.68, "asymmetry": 0.0, "isotope": "59Co", "quadrupole_coupling_size_MHz": 17.1, "highest_NQR_line_MHz": 3.66}, "Ga1": {"Vzz_1e21_V_per_m2": 7.76, "asymmetry": 0.0, "Vzz_axis": "along c", "isotope": "69Ga", "quadrupole_coupling_size_MHz": 32.1, "highest_NQR_line_MHz": 16.0}, "Ga2": {"Vzz_1e21_V_per_m2": 14.1, "asymmetry": 0.28, "Vzz_axis": "at right angles to c", "isotope": "69Ga", "quadrupole_coupling_size_MHz": 58.4, "highest_NQR_line_MHz": 29.6}}}, "structure": {"cell": {"a": 4.211, "c": 6.772}, "sites": [["U", "1a", 0, 0, 0], ["Co", "1b", 0, 0, 0.5], ["Ga", "1c", 0.5, 0.5, 0], ["Ga", "4i", 0, 0.5, 0.3108]], "relaxed_in": "r²SCAN", "starting_structure": "a measured one from the Crystallography Open Database"}, "ground_state": {"method": "r²SCAN", "program": "dft", "energy_above_hull_meV_per_atom": 0, "magnetic_order": "antiferromagnetic"}, "notes_on_the_results": {"notes": ["In 10²¹ V/m², Vzz comes out as −0.95 (asymmetry 0.00) at U. That isn't given as a value, since the f shell may be partly filled, and this calculation can't be relied on for which of its orbitals are filled.", "By Löwdin's projections, Ga1's p orbital along the axis of Vzz holds 0.58 electrons, and the two across it 0.68 each on average; Ga2's p orbital along the axis of Vzz holds 0.50 electrons, and the two across it 0.76 each on average. These counts move charge from anions to cations, so they compare only between sites with like neighbours, and to about 0.03 electron. In our tests such counts followed large changes of a gradient, but not always those of about 10%.", "At Co, a coarser mesh of k-points may change the gradient by up to a quarter, or by 0.04 × 10²¹ V/m² where it is small.", "The remaining notes are on the crystal's structure and ground state.", "The ground state's moments on uranium are the spins alone, without the orbital moments that spin–orbit coupling brings. The real moments on uranium, and their order, may be quite different, and in many such metals they vanish."]}, "run_times": {"this_property": ["r²SCAN single point with electric field gradients, 2 runs (14 atoms, spin-polarised): 41 s (360 k-points) and 63 s (768 k-points) on 16 vCPUs (AMD EPYC).", "r²SCAN single point (14 atoms, 360 k-points, spin-polarised): 48 s on 16 vCPUs (AMD EPYC).", "Together these used 41 vCPU-minutes."]}}